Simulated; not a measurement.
{"formula": "ZnSe", "space_group": "R3m", "property": "second-order optical susceptibility", "method": {"name": "r²SCAN perturbation theory to third order, for the electrons at low frequency with the ions held", "program": "The DFT code, with our own scripts for the figures over directions", "known_error": "In our tests on 17 crystals with gaps over 1.5 eV in r²SCAN, a main entry was typically 15% from the one measured with infrared light and at worst 3 times it, in NaNO₂, and small entries were far rougher."}, "notes": ["The response has local fields but no excitons, and keeps r²SCAN's own gap, which is about 1.9 eV on its k-mesh, though a mesh can miss the band edges.", "d is half of χ⁽²⁾, in Voigt's notation with x along a and z along c. Symmetry, and Kleinman's at low frequency, gives the entries that aren't listed, and all change sign in the inverted crystal.", "A powder's d is Kurtz and Perry's root mean square over orientations, which ignores phase matching. The largest d is a size, without its sign.", "Miller's ratio is the powder's d over the cube of the mean linear susceptibility.", "The remaining notes are on the crystal's structure and ground state.", "The gap in r²SCAN is typically 20 to 30% too narrow, by our tests."], "values": {"powder_d_pm_per_V": 14.3, "largest_d_with_pump_and_harmonic_polarised_alike_pm_per_V": 25.8, "light_polarised_for_that_d": "along c", "d_pm_per_V": {"d33": 25.8, "d31": -12.1, "d22": -6.33}, "refractive_indices_for_light_polarised": {"across c": 2.523, "along c": 2.528}, "miller_ratio_pm_per_V": 0.092}, "measured": ["Measured on ZnSe (F-43m): refractive index 2.41 (infrared).", "Measured on ZnSe (zincblende, F-43m): refractive index 2.43 (at 1400 nm, 300 K).", "Measured on ZnSe (F-43m): refractive index 2.66 (at 588 nm).", "Measured on ZnSe (F-43m): refractive index 2.4 (infrared).", "Measured on ZnSe (F-43m): refractive index 2.4 (mean value).", "Measured on ZnSe (F-43m): refractive index 2.41 (at 10600 nm)."], "structure": {"cell": {"a": 4.004, "c": 58.965}, "sites": [["Zn", "3a", 0, 0, 0], ["Zn", "3a", 0, 0, 0.1112], ["Zn", "3a", 0, 0, 0.2224], ["Zn", "3a", 0, 0, 0.3889], ["Zn", "3a", 0, 0, 0.6112], ["Zn", "3a", 0, 0, 0.8334], ["Se", "3a", 0, 0, 0.0416], ["Se", "3a", 0, 0, 0.1528], ["Se", "3a", 0, 0, 0.264], ["Se", "3a", 0, 0, 0.4306], ["Se", "3a", 0, 0, 0.6528], ["Se", "3a", 0, 0, 0.8751]], "relaxed_in": "r²SCAN", "starting_structure": "a calculated one from the Alexandria database"}, "ground_state": {"method": "r²SCAN", "program": "dft", "energy_above_hull_meV_per_atom": 0, "magnetic_order": "none"}, "run_times": {"this_property": ["r²SCAN DFPT Raman tensors and χ⁽²⁾ with their ground state (12 atoms, 49 k-points, 392-point k-mesh for the density and further k-points of its own for the field's response): 26 min on 16 vCPUs (Intel Xeon)."]}}